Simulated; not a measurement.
{"formula": "VCr2Pd9", "space_group": "P4/mmm", "property": "magnetic moments under pressure", "method": {"name": "r²SCAN, from cells of slightly less and more volume with the shape and atoms relaxed, at 0 K", "program": "dft", "known_error": "In our tests of r²SCAN on three strongly magnetic metals, the net moment's fall with pressure was within 12% of the measured one in two of them, but three times too small in YFe₂, and in 29 crystals whose d ln m/d ln V was 1 or more, another meta-GGA found no magnetic order in half, and typically differed by a factor of two in the rest."}, "notes": ["The remaining notes are on the crystal's structure and ground state.", "r²SCAN puts the magnetic metals Cr, Fe and Co too low in energy beside many of their compounds, so one that has been made can seem unstable, most of all where that element is among its competing phases.", "r²SCAN can give a metal moments that are too large, or that the real one lacks, and can choose the wrong order."], "caution": "The crystal's structure or ground state is in some doubt; see the notes after the results.", "values": {"log_moment_slope_with_log_volume": 0.88, "hydrostatic_bulk_modulus_GPa": 170}, "structure": {"cell": {"a": 3.879, "c": 11.729}, "sites": [["V", "1a", 0, 0, 0], ["Cr", "2g", 0, 0, 0.3355], ["Pd", "1c", 0.5, 0.5, 0], ["Pd", "2e", 0, 0.5, 0.5], ["Pd", "2h", 0.5, 0.5, 0.3314], ["Pd", "4i", 0, 0.5, 0.1631]], "relaxed_in": "r²SCAN", "starting_structure": "a calculated one from the Alexandria database"}, "ground_state": {"method": "r²SCAN", "program": "dft", "energy_above_hull_meV_per_atom": 2, "magnetic_order": "ferrimagnetic"}, "notes_on_the_results": {"notes": ["With 2% less and more volume (steps of 0.02 in ln V), and the shape and atoms relaxed, in the same magnetic order, the pressure changes by +3.58 and −3.22 GPa, which is a bulk modulus of 170 GPa. Each 1% of volume changes a by 0.32% and c by 0.35%.", "The integral of the spin density's size, which is 0.86 μB per atom, changes by −1.78% when squeezed and by +1.74% when stretched, so d ln m/d ln V is 0.88. The net moment changes by −0.017 and +0.012 μB per formula unit.", "The remaining notes are on the crystal's structure and ground state.", "In its magnetic order, a distortion shifts atoms by up to 0.03 Å, which is averaged out in the structure that is given."]}, "run_times": {"this_property": ["r²SCAN relaxation in a fixed cell, 7 runs (24 atoms, 294 k-points, spin-polarised): from 56 s (4 steps) to 2.6 min (1 step) on 16 vCPUs, summing to 13 min."]}}